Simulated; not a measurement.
{"formula": "Ca2LaInTe4", "space_group": "P2/m", "property": "phonon spectrum", "method": {"name": "harmonic phonons by finite displacements in r²SCAN+rVV10", "program": "The DFT code for the forces and phonopy 4.13 for the interpolation, with our own scripts for the force constants and sums", "known_error": "In our tests on crystals that r²SCAN makes metals without moments, the entropy at 298 K was typically 2% from the measured one and at worst 13% too low (13 crystals), the highest optical frequency at Γ, without any longitudinal shift, typically 4% and at worst 14% (14), and the zone's boundary wasn't tested."}, "notes": ["The force constants are from frozen waves at 8 distinct wavevectors, on a superlattice that is at least 9 Å across.", "The electrons are smeared by 0.15 eV, which weakens any anomaly that comes from the Fermi surface.", "On a superlattice under 10 Å across the displacements may be off by 5% or more, since it has few of the long waves on which they rest.", "The sums over the modes are given whether or not the crystal survives to each temperature, and leave out anharmonicity, thermal expansion and the electrons' part.", "The k-points can move a metal's low modes far: in our tests a denser mesh raised one by half in one metal, and made a large imaginary one real in another.", "An instability that the Fermi surface causes between the calculated wavevectors could be missed, as could a weak one to a uniform strain.", "The Debye temperature is that of a Debye spectrum with the same mean frequency, and can lie far from the usual one, which rests on the sound waves.", "The dispersion's lines are in the reciprocal axes of the conventional cell, and run from Γ up to the wave that doubles the primitive cell. A point with * is interpolated, which is least sure for the lowest branches, and can make a real mode imaginary. On a superlattice under 10 Å across, a low mode with * can be off by half or more, as one was in our test of HfVGe.", "Wavevectors q are in the reciprocal axes of the conventional cell.", "The values leave out spin–orbit coupling."], "caution": "Some of these results are doubtful; see the notes after them.", "structure": {"cell": {"a": 7.801, "b": 4.573, "c": 8.038, "beta": 108.82}, "sites": [["Ca", "1a", 0, 0, 0], ["Ca", "1f", 0, 0.5, 0.5], ["La", "1e", 0.5, 0.5, 0], ["In", "1g", 0.5, 0, 0.5], ["Te", "2m", 0.2448, 0, 0.7522], ["Te", "2n", 0.2397, 0.5, 0.2377]], "relaxed_in": "r²SCAN+rVV10", "starting_structure": "a calculated one from the Alexandria database"}, "values": {"has_imaginary_modes": false, "highest_frequency_cm-1": 207, "optical_frequencies_at_gamma_cm-1": [44, 45, 64, 68, 77, 85, 88, 90, 92, 94, 96, 98, 116, 120, 126, 136, 140, 158, 164, 188, 192], "frequencies_at_zone_boundary_cm-1": {"q = (1/2, 0, 1/2)": [30, 33, 34, 34, 49, 53, 65, 83, 84, 85, 87, 93, 96, 100, 113, 118, 125, 126, 140, 143, 164, 167, 178, 187], "q = (1/2, 1/2, 1/2)": [42, 43, 44, 46, 66, 67, 77, 83, 84, 88, 90, 92, 93, 97, 101, 118, 120, 128, 136, 144, 156, 163, 187, 192], "q = (0, 0, 1/2)": [45, 48, 49, 54, 62, 65, 67, 67, 72, 80, 81, 84, 92, 97, 106, 108, 114, 138, 140, 144, 164, 182, 187, 194], "q = (1/2, 0, 0)": [45, 46, 53, 56, 61, 62, 66, 67, 72, 75, 80, 91, 91, 97, 103, 107, 126, 139, 140, 148, 161, 165, 182, 207], "q = (0, 1/2, 0)": [47, 47, 50, 54, 64, 69, 70, 84, 85, 88, 92, 95, 100, 102, 105, 115, 119, 130, 135, 144, 162, 165, 181, 182], "q = (0, 1/2, 1/2)": [50, 56, 62, 64, 68, 69, 74, 75, 78, 84, 85, 90, 96, 98, 102, 112, 126, 130, 137, 145, 154, 163, 187, 188], "q = (1/2, 1/2, 0)": [55, 56, 58, 63, 66, 67, 72, 76, 83, 85, 88, 89, 92, 101, 103, 109, 120, 124, 139, 149, 159, 163, 185, 186]}, "dispersion_cm-1": {"(ζ, 0, 0)": {"ζ = 0": [0, 0, 0, 44, 45, 65, 68, 77, 85, 88, 90, 92, 94, 96, 98, 116, 120, 126, 136, 140, 158, 164, 188, 192], "ζ = 1/8*": [11, 14, 19, 46, 47, 65, 68, 77, 84, 87, 87, 88, 95, 98, 100, 114, 122, 128, 137, 140, 159, 164, 188, 194], "ζ = 1/4*": [24, 27, 36, 48, 55, 65, 66, 75, 81, 82, 83, 88, 95, 99, 103, 109, 124, 136, 138, 140, 160, 164, 186, 199], "ζ = 3/8*": [37, 38, 51, 51, 61, 61, 65, 73, 75, 76, 81, 89, 93, 98, 104, 106, 125, 139, 140, 145, 161, 164, 184, 205], "ζ = 1/2": [45, 46, 53, 56, 61, 62, 66, 67, 72, 75, 80, 91, 91, 97, 103, 107, 126, 139, 140, 148, 161, 165, 182, 207]}, "(0, ζ, 0)": {"ζ = 0": [0, 0, 0, 44, 45, 65, 68, 77, 85, 88, 90, 92, 94, 96, 98, 116, 120, 126, 136, 140, 158, 164, 188, 192], "ζ = 1/8*": [14, 24, 34, 49, 58, 63, 69, 75, 84, 86, 87, 90, 93, 97, 102, 116, 120, 124, 136, 144, 157, 166, 185, 190], "ζ = 1/4*": [27, 45, 58, 58, 61, 65, 70, 77, 82, 85, 88, 91, 94, 97, 106, 115, 120, 123, 135, 152, 152, 173, 176, 186], "ζ = 3/8*": [38, 53, 54, 58, 61, 68, 73, 80, 84, 87, 88, 94, 98, 104, 109, 110, 118, 128, 135, 147, 161, 167, 179, 183], "ζ = 1/2": [47, 47, 50, 54, 64, 69, 70, 84, 85, 88, 92, 95, 100, 102, 105, 115, 119, 130, 135, 144, 162, 165, 181, 182]}, "(0, 0, ζ)": {"ζ = 0": [0, 0, 0, 44, 45, 65, 68, 77, 85, 88, 90, 92, 94, 96, 98, 116, 120, 126, 136, 140, 158, 164, 188, 192], "ζ = 1/8*": [13, 14, 21, 46, 47, 65, 68, 76, 84, 85, 87, 91, 94, 98, 99, 115, 116, 129, 138, 140, 160, 164, 189, 192], "ζ = 1/4*": [26, 27, 40, 49, 54, 65, 67, 75, 81, 81, 82, 89, 96, 98, 103, 110, 115, 133, 140, 142, 164, 167, 189, 194], "ζ = 3/8*": [37, 40, 50, 54, 59, 63, 65, 72, 75, 80, 81, 86, 94, 97, 105, 108, 115, 136, 140, 144, 164, 176, 188, 195], "ζ = 1/2": [45, 48, 49, 54, 62, 65, 67, 67, 72, 80, 81, 84, 92, 97, 106, 108, 114, 138, 140, 144, 164, 182, 187, 194]}}, "density_of_states": {"bin_width_cm-1": 20, "percent_of_modes": [0, 3, 15, 16, 23, 11, 9, 8, 7, 7, 0]}, "mean_frequency_cm-1": 102, "mean_frequency_by_element_cm-1": {"Ca": 152, "La": 97, "In": 70, "Te": 87}, "debye_temperature_of_the_mean_frequency_K": 196, "widest_gap_cm-1": 0, "zero_point_energy_meV_per_atom": 19.0, "vibrational_free_energy_meV_per_atom": {"50 K": 18, "100 K": 10, "200 K": -20, "298 K": -61, "600 K": -233, "1000 K": -521}, "vibrational_entropy_J_per_K_mol_atoms": {"50 K": 8.2, "100 K": 20.2, "200 K": 35.7, "298 K": 45.3, "600 K": 62.6, "1000 K": 75.3}, "isochoric_heat_capacity_J_per_K_mol_atoms": {"50 K": 13.4, "100 K": 20.6, "200 K": 23.7, "298 K": 24.4, "600 K": 24.8, "1000 K": 24.9}, "isochoric_specific_heat_at_298_K_J_per_g_K": 0.231, "mean_on_site_force_constant_N_per_m": {"Ca": 57, "La": 87, "In": 37, "Te": 63}, "rms_displacement_along_one_axis_at_298_K_Å": {"Ca": 0.119, "La": 0.106, "In": 0.136, "Te": 0.112}, "rms_displacement_along_one_axis_at_0_K_Å": {"Ca": 0.056, "La": 0.039, "In": 0.048, "Te": 0.042}, "rms_displacement_by_axis_at_298_K_Å": {"Ca": {"a": 0.121, "b": 0.113, "c": 0.123}, "La": {"a": 0.107, "b": 0.095, "c": 0.113}, "In": {"a": 0.131, "b": 0.141, "c": 0.128}, "Te": {"a": 0.115, "b": 0.107, "c": 0.114}}}, "ground_state": {"method": "r²SCAN+rVV10", "program": "dft", "energy_above_hull_meV_per_atom": 100, "magnetic_order": "none"}, "notes_on_the_results": {"notes": ["The zone's boundary is listed only where a wave doubles the cell. The softest mode there has 63% of its kinetic energy on Te and 29% on La.", "The spectrum has no gap wider than 6 cm⁻¹.", "It's calculated as a metal, without LO–TO splitting, so if the real crystal has a gap, the top of each band of modes may be too low.", "The remaining notes are on the crystal's structure and ground state.", "The ground state's bands, in r²SCAN+rVV10, touch or overlap only slightly, and that functional can close a real gap."]}, "run_times": {"this_property": ["r²SCAN+rVV10 single point, 78 runs: from 20 s (8 atoms, 384 k-points) to 81 s (16 atoms, 192 k-points) on 16 vCPUs, summing to 70 min.", "phonopy, phonon spectrum and thermal properties from given force constants (8 atoms): 2 s on 4 vCPUs (AMD EPYC).", "phonopy, phonon density of states from given force constants (8 atoms): 2 s on 4 vCPUs (AMD EPYC).", "phonopy, phonon dispersion from given force constants (8 atoms): 1 s on 4 vCPUs (AMD EPYC).", "Together these used 19 vCPU-hours."]}}